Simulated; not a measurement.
{"formula": "C17H10N4O5", "space_group": "C2/c", "property": "band gap", "method": {"name": "HSE06, without phonons or spin–orbit coupling, but for the values that name the coupling", "program": "dft", "known_error": ""}, "notes": ["HSE06's band edges were sought on its k-mesh, at points where the ground state's bands lie at or near their edges, and where its own levels pointed to a narrower gap. So a place that symmetry doesn't fix is usually taken from those bands, and is only rough.", "Coordinates of k are in the reciprocal axes of the conventional cell."], "structure": {"cell": {"a": 11.142, "b": 10.438, "c": 11.868, "beta": 109.57}, "sites": [["C", "4e", 0, 0.095, 0.25], ["C", "8f", 0.0444, 0.0938, 0.8909], ["C", "8f", 0.0786, 0.0255, 0.3595], ["C", "8f", 0.0836, 0.2735, 0.0357], ["C", "8f", 0.1156, 0.1479, 1.0006], ["C", "8f", 0.1848, 0.0905, 0.4378], ["C", "8f", 0.2133, 0.36, 0.8073], ["C", "8f", 0.2199, 0.081, 0.0794], ["C", "8f", 0.2448, 0.4615, 0.4537], ["H", "8f", 0.0391, 0.1443, 0.6659], ["H", "8f", 0.079, 0.3794, 0.6526], ["H", "8f", 0.1457, 0.4055, 0.1694], ["H", "8f", 0.1619, 0.4123, 0.395], ["H", "8f", 0.2106, 0.1824, 0.4101], ["O", "4e", 0, 0.2123, 0.25], ["O", "8f", 0.0093, 0.3399, 0.5223], ["O", "8f", 0.1223, 0.4283, 0.729], ["N", "8f", 0.1653, 0.3184, 0.1405], ["N", "8f", 0.2381, 0.2453, 0.7785]], "relaxed_in": "r²SCAN+rVV10", "starting_structure": "a measured one from the Crystallography Open Database"}, "values": {"band_gap_eV": 2.86, "gap_type": "indirect, but nearly direct", "valence_top_at": "near k = (0.75, 0, −0.44)", "conduction_bottom_at": "zone-boundary point k = (1, 0, 0)", "least_direct_gap_eV": 2.88, "least_direct_gap_at": "zone-boundary point k = (1, 0, 0)", "band_gap_with_spin_orbit_eV": 2.86}, "ground_state": {"method": "r²SCAN+rVV10", "program": "dft", "energy_above_hull_meV_per_atom": 240, "band_gap_eV": 2.07, "magnetic_order": "none"}, "notes_on_the_results": {"notes": ["At their nearest, the two edges' k-points lie 0.30 Å⁻¹ apart.", "Spin–orbit coupling doesn't change the gap in r²SCAN on this structure, and so is taken not to change HSE06's.", "The remaining notes are on the crystal's structure and ground state.", "Its volume ends 6% smaller than in the measured structure from which it began. The calculation leaves out thermal and zero-point expansion."]}, "run_times": {"this_property": ["HSE06 single point with band energies (72 atoms, 18 k-points, bands at 5 k-points): 52 s on 32 vCPUs (Intel Xeon).", "r²SCAN single point, 2 runs (72 atoms): 14 s (18 k-points) and 22 s (64 k-points) on 16 vCPUs (Intel Xeon).", "r²SCAN single point with band energies, 2 runs (72 atoms, 18 k-points): 21 s (bands at 25 k-points) and 46 s (bands at 53 k-points) on 16 vCPUs (Intel Xeon).", "r²SCAN+SOC single point with band energies (72 atoms, 18 k-points, with a search for the band edges over many further k-points): 39 s on 16 vCPUs (Intel Xeon).", "Together these used 66 vCPU-minutes.", "Of these, the runs added for a study of the band edges with spin–orbit coupling (methods run: r²SCAN, r²SCAN+SOC) used 38 vCPU-minutes.", "A calculation may also rest on runs that weren't added for it."]}}